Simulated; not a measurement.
{"formula": "CaMg14Sb", "space_group": "Amm2", "property": "Mössbauer parameters", "of": {"nucleus": "121Sb"}, "method": {"name": "r²SCAN", "program": "dft", "known_error": "In our tests its isomer shifts missed 16 measured ones by 0.5 mm/s on average, and its quadrupole couplings missed 83 measured ones of various elements, three of them Sb's, by 10% in the median."}, "notes": ["The parameters are for atoms at rest. Velocities are for the γ ray of 37.13 keV. The coupling is eQVzz, for the ground level's tabulated quadrupole moment Q of −543 mb (Stone, IAEA, INDC(NDS)-0833, 2021).", "The isomer shift is against InSb, from the density at the nucleus by a straight line that is fitted to the measured shifts of 16 sites. In our tests that line put InSb itself at +0.47 mm/s, and not at zero. How well it ranks similar crystals hasn't been tested.", "Spin–orbit coupling is left out, which can move the gradients at and beside Sb. In our tests it moved some heavy elements' by next to nothing, and Bi's in Bi₂Se₃ by over half.", "Where the asymmetry is near 1, the signs and Vzz's axis say little."], "caution": "The crystal's structure or ground state is in some doubt; see the notes after the results.", "values": {"sites": {"Sb": {"isomer_shift_mm_per_s": -0.69, "quadrupole_coupling_mm_per_s": 7.76, "Vzz_1e21_V_per_m2": -17.7, "asymmetry": 0.82, "Vzz_axis": "along b (towards a neighbouring Ca)"}}}, "structure": {"cell": {"a": 10.486, "b": 6.32, "c": 11.353}, "sites": [["Ca", "2a", 0, 0, 0], ["Mg", "2b", 0.5, 0, 0.0015], ["Mg", "2b", 0.5, 0, 0.4988], ["Mg", "4c", 0.2448, 0, 0.3377], ["Mg", "4c", 0.2591, 0, 0.8355], ["Mg", "4d", 0, 0.2452, 0.75], ["Mg", "4e", 0.5, 0.2466, 0.252], ["Mg", "8f", 0.2602, 0.2505, 0.09], ["Sb", "2a", 0, 0, 0.5092]], "relaxed_in": "r²SCAN", "starting_structure": "a calculated one from the Alexandria database"}, "ground_state": {"method": "r²SCAN", "program": "dft", "energy_above_hull_meV_per_atom": 109, "magnetic_order": "none"}, "notes_on_the_results": {"notes": ["By Löwdin's projections, Sb's valence shell holds 1.82 s and 4.53 p electrons, of which the p orbital along the axis of Vzz holds 1.53 electrons, and the two across it 1.50 each on average. These counts move charge from anions to cations, so they compare only between sites with like neighbours, and to about 0.03 electron. In our tests an imbalance of under 0.2 electron followed the gradient poorly. In a few test crystals an s electron was worth about −19 mm/s of shift, and a p electron +1.", "The remaining notes are on the crystal's structure and ground state.", "Learned potentials relaxed some other structures of this formula and put them higher, and DFT didn't calculate them, so one may still be lower."]}, "run_times": {"this_property": ["r²SCAN single point with electric field gradients, 2 runs (16 atoms): 10 s (256 k-points) and 65 s (480 k-points) on 16 vCPUs.", "r²SCAN single point (16 atoms, 648 k-points): 53 s on 16 vCPUs (Intel Xeon).", "Together these used 34 vCPU-minutes."]}}